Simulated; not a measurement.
{"formula": "AgNb4P2S20", "space_group": "C2/c", "property": "magnetic moments under pressure", "method": {"name": "r²SCAN+rVV10, from cells of slightly less and more volume with the shape and atoms relaxed, at 0 K", "program": "dft", "known_error": "In our tests of r²SCAN on three strongly magnetic metals, the net moment's fall with pressure was within 12% of the measured one in two of them, but three times too small in YFe₂, and in 29 crystals whose d ln m/d ln V was 1 or more, another meta-GGA found no magnetic order in half, and typically differed by a factor of two in the rest."}, "notes": ["Its molecules, chains or layers are only weakly bound to one another, so the modulus, and any slope per GPa, is rough."], "caution": "Some of these results are doubtful; see the notes after them.", "structure": {"cell": {"a": 24.586, "b": 7.541, "c": 13.011, "beta": 93.57}, "sites": [["Ag", "4a", 0, 0, 0], ["Nb", "8f", 0.1399, 0.4326, 0.2188], ["Nb", "8f", 0.1405, 0.4407, 0.503], ["P", "8f", 0.1017, 0.0977, 0.3595], ["S", "8f", 0.047, 0.0987, 0.8551], ["S", "8f", 0.0682, 0.3777, 0.6322], ["S", "8f", 0.0683, 0.3709, 0.0714], ["S", "8f", 0.0679, 0.3518, 0.3534], ["S", "8f", 0.1465, 0.0947, 0.2332], ["S", "8f", 0.1497, 0.1047, 0.4932], ["S", "8f", 0.1566, 0.3366, 0.8611], ["S", "8f", 0.2118, 0.4576, 0.3693], ["S", "8f", 0.2108, 0.3623, 0.0974], ["S", "8f", 0.2116, 0.3795, 0.6408]], "relaxed_in": "r²SCAN+rVV10", "starting_structure": "a guess, made by putting other elements into another crystal's structure, and relaxing or resizing it with learned potentials"}, "values": {"log_moment_slope_with_log_volume": null, "hydrostatic_bulk_modulus_GPa": 19.3}, "ground_state": {"method": "r²SCAN+rVV10", "program": "dft", "energy_above_hull_meV_per_atom": 0, "magnetic_order": "ferromagnetic", "kind_of_order_is_decided_in_this_method": false}, "notes_on_the_results": {"notes": ["With 2% less and more volume (steps of 0.02 in ln V), and the shape and atoms relaxed, in the same magnetic order, the pressure changes by +0.42 and −0.35 GPa, which is a bulk modulus of 19.3 GPa. Each 1% of volume changes a by 0.52%, b by 0.37% and c by 0.09%, and the angles too.", "The moments are too weak for a slope, at 0.044 μB per atom. From the squeezed cell to the stretched one, the integral of the spin density's size is 0.043, 0.044 and 0.044 μB per atom.", "Its elastic constants didn't settle whether the structure is mechanically stable, and these results are for it with its symmetry kept.", "The remaining notes are on the crystal's structure and ground state.", "The magnetic order is undecided, since a rougher run with opposed spins, which are slight within the atomic spheres, ended near or below parallel spins and wasn't followed up. DFT often gives a metal weak moments that the real one lacks, so this one's may not be real.", "The ground state's Fermi level lies about 0.3 eV below a gap of about 1.3 eV, with 2 holes between them for every 54 atoms."]}, "run_times": {"this_property": ["r²SCAN+rVV10 relaxation in a fixed cell, 9 runs (54 atoms, 80 k-points, spin-polarised): from 87 s (1 step) to 9.4 min (6 steps) on 16 vCPUs, summing to 47 min."]}}